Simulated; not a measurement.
{"formula": "YCd2SbO6", "space_group": "R3", "property": "effective masses", "method": {"name": "r²SCAN without spin–orbit coupling or phonons, as the bare bands' conductivity masses, averaged over each edge's carriers at 300 K", "program": "The DFT code and BoltzTraP2 26.3.1", "known_error": "We have no test on bands as narrow as its holes', whose masses depend strongly on the functional, and whose real carriers often hop as small polarons, while in our tests the electrons' masses of 12 semiconductors were 8% off HSE06's."}, "notes": ["A carrier's mass is the harmonic mean over directions.", "The distance to the next band is the least at one k-point, among the states within 0.1 eV of the edge.", "The remaining notes are on the crystal's structure and ground state.", "The gap in r²SCAN is typically 20 to 30% too narrow, by our tests."], "structure": {"cell": {"a": 5.599, "c": 14.551}, "sites": [["Y", "3a", 0, 0, 0], ["Cd", "3a", 0, 0, 0.2231], ["Cd", "3a", 0, 0, 0.7279], ["Sb", "3a", 0, 0, 0.5055], ["O", "9b", 0.0297, 0.7352, 0.5913], ["O", "9b", 0.0584, 0.3441, 0.1003]], "relaxed_in": "r²SCAN", "starting_structure": "a calculated one from the Alexandria database"}, "values": {"electron_mass_mₑ": 0.31, "electron_masses_by_direction_mₑ": {"in the ab plane": 0.3, "along c": 0.33}, "electron_density_of_states_mass_mₑ": 0.31, "effective_density_of_conduction_states_at_300_K_per_cm3": 4.3e+18, "conduction_bottom_at": "Γ", "distance_to_the_next_conduction_band_eV": 3.08, "hole_mass_mₑ": 3.9, "hole_masses_by_direction_mₑ": {"in the ab plane": 3.7, "along c": 4.3}, "hole_density_of_states_mass_mₑ": 6.2, "effective_density_of_valence_states_at_300_K_per_cm3": 3.8e+20, "valence_top_at": "Γ", "distance_to_the_next_valence_band_eV": 0.0}, "ground_state": {"method": "r²SCAN", "program": "dft", "energy_above_hull_meV_per_atom": 6, "magnetic_order": "none"}, "notes_on_the_results": {"notes": ["Two bands meet at the valence top, to within 5 meV."]}, "run_times": {"this_property": ["r²SCAN single point with band energies, 4 runs (10 atoms, 4×4×4 k-mesh): from 8 s (bands at 1 k-point) to 25 s (bands at 74 k-points) on 4 vCPUs (Intel Xeon), summing to 74 s.", "r²SCAN single point with band energies, 3 runs (10 atoms, 4×4×4 k-mesh): from 13 s (bands at 320 k-points) to 22 s (bands at 284 k-points) on 16 vCPUs (Intel Xeon), summing to 50 s.", "BoltzTraP2, band interpolation and Boltzmann transport (10 atoms, 4 bands, 486 irreducible k-points): 32 s on 4 vCPUs (Intel Xeon).", "Together these used 20 vCPU-minutes."]}}